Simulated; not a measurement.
{"formula": "K2PbThS4", "space_group": "P2/m", "property": "band gap", "method": {"name": "HSE06, without phonons or spin–orbit coupling, but for the values that name the coupling", "program": "dft", "known_error": "In our tests on 150 semiconductors to which it gave 1 to 4 eV, HSE06 missed the measured gap by 0.3 eV on average, and was up to about 1 eV too narrow in ionic ones."}, "notes": ["The change that spin–orbit coupling makes to the gap is from HSE06 made self-consistent with it.", "Coordinates of k are in the reciprocal axes of the conventional cell."], "structure": {"cell": {"a": 7.36, "b": 4.226, "c": 7.616, "beta": 108.26}, "sites": [["K", "1a", 0, 0, 0], ["K", "1e", 0.5, 0.5, 0], ["Pb", "1f", 0, 0.5, 0.5], ["Th", "1g", 0.5, 0, 0.5], ["S", "2m", 0.2592, 0, 0.714], ["S", "2n", 0.2786, 0.5, 0.2896]], "relaxed_in": "r²SCAN+rVV10", "starting_structure": "a calculated one from the Alexandria database"}, "values": {"band_gap_eV": 2.5, "gap_type": "indirect", "valence_top_at": "zone-boundary point k = (0.5, 0, 0)", "conduction_bottom_at": "Γ", "least_direct_gap_eV": 2.79, "least_direct_gap_at": "zone-boundary point k = (0.5, 0, −0.5)", "band_gap_with_spin_orbit_eV": 2.48, "least_direct_gap_with_spin_orbit_eV": 2.77}, "ground_state": {"method": "r²SCAN+rVV10", "program": "dft", "energy_above_hull_meV_per_atom": 4, "band_gap_eV": 2.12, "band_gap_with_spin_orbit_eV": 2.09, "magnetic_order": "none"}, "run_times": {"this_property": ["HSE06 single point with band energies (8 atoms, 48 k-points, bands at 4 k-points): 31 s on 16 vCPUs (Intel Xeon).", "HSE06 single point (8 atoms, 16 k-points): 10 s on 16 vCPUs (Intel Xeon).", "HSE06+SOC single point (8 atoms, 16 k-points): 74 s on 16 vCPUs (Intel Xeon).", "Together these used 31 vCPU-minutes."]}}